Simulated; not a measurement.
{"formula": "Zr4IrCu", "space_group": "P4/mmm", "property": "optical response and colour of a metal", "method": {"name": "r²SCAN", "program": "dft", "known_error": "In our tests on 21 metals, its reflectance near 633 nm missed the measured one by 4 percentage points in the median, but by 19 to 28 in copper, TiN and AuAl₂, and in an earlier test by 38 in VN."}, "notes": ["The spectrum is that of independent particles, without local fields or spin–orbit coupling. The free electrons' damping isn't calculated, but taken as 0.1 eV. The transitions between bands are smeared by 0.1 eV, and their lifetimes, which would smooth peaks and dips, are left out.", "A reflectance is a flat surface's at normal incidence, and the colour is that of its mirror reflection in daylight. They and ε are means over polarisations. The film is free-standing and has that mean ε, and the sunlight is AM1.5G. The sphere is far smaller than the wavelength, and a value for a range is a mean over photon energy.", "These are the figures of the magnetic order that is given, and can change much with that order. The plasma energy and colour can be far off if the moments are false.", "The lowest plasmon is taken as the first energy at which ε₁ rises through zero with an ε₂ under 2, or under 5 if that zero is sharp. The strongest peak of energy loss can lie far higher. Over 8 eV ε₁ often grazes zero, so the plasmon can be many eV wide, and another zero could have counted. Its energy hasn't been tested against measurement."], "caution": "The crystal's structure or ground state is in some doubt; see the notes after the results.", "structure": {"cell": {"a": 3.277, "c": 10.879}, "sites": [["Zr", "2g", 0, 0, 0.3434], ["Zr", "2h", 0.5, 0.5, 0.1515], ["Ir", "1a", 0, 0, 0], ["Cu", "1d", 0.5, 0.5, 0.5]], "relaxed_in": "r²SCAN", "starting_structure": "a guess, made by putting other elements into a structure that a learned potential had relaxed, and scaling its cell"}, "values": {"unscreened_plasma_energy_of_free_electrons_eV": 3.46, "least_unscreened_plasma_energy_over_polarisations_eV": 2.49, "polarisation_of_plasmon_and_onset": "across c", "lowest_plasmon_eV": 13.31, "interband_onset_eV": null, "reflectance_percent": {"450 nm": 58, "550 nm": 58, "633 nm": 57, "650 nm": 56}, "permittivity_at_633_nm": {"ε1": 1.6, "ε2": 26}, "interband_ε2": {"0.5 eV": 78, "0.75 eV": 62, "1 eV": 51, "1.25 eV": 40, "1.5 eV": 25, "2 eV": 27, "3 eV": 14, "5 eV": 12}, "colour_CIELAB": {"L*": 81, "a*": 0, "b*": 1, "C*": 1}, "sunlight_absorbed_by_an_opaque_piece_percent": 39, "daylight_through_a_10_nm_film_percent": 19, "width_of_hyperbolic_range_eV": 0.0, "absorption_of_a_small_sphere_in_water_um2_per_um3": {"400 to 700 nm": 14, "700 to 1350 nm": 4.6}, "mean_interband_ε2_from_800_to_2500_nm": 49}, "ground_state": {"method": "r²SCAN", "program": "dft", "energy_above_hull_meV_per_atom": 68, "magnetic_order": "ferromagnetic", "kind_of_order_is_decided_in_this_method": false}, "notes_on_the_results": {"notes": ["The free electrons' plasma energy is 3.46 eV (3.9 across c and 2.5 along c). The plasmon is given for light polarised across c, where the crystal conducts best. That polarisation's ε₁ first rises through zero at 1.55 eV, but with an ε₂ of 22 that is too damped to count as a plasmon. The lowest zero that is sharp, or has little loss, is the plasmon at 13.31 eV.", "Up to 8 eV, the mean ε₂ of the transitions between bands has a local peak of 13 at 4.4 eV. For light polarised across c, the ε₂ of the transitions between bands is already over 1 at 0.3 eV, the lowest energy that is looked at, so no onset is given. A clear window, in which it stays under 1 just above the plasmon, is looked for only where the plasmon lies under 5 eV.", "At 633 nm, by axis, ε is 3.0 + 28i across c and −1.1 + 22i along c.", "The absorption of a small sphere of it in water has no strong, clear peak between 0.5 and 5 eV, but rises to 46 μm² per μm³ by 5 eV. The sphere's plasmon needs ε₁ near −3.5 and a small ε₂.", "From 0.3 eV, the lowest energy that is looked at, to 1.08 eV, ε₁ is negative for one polarisation and positive for another, and that is the widest of several such stretches. But to count as hyperbolic it has to be larger in size than ε₂ in both, and no such range is 0.05 eV wide. Within that stretch it comes nearest at 0.54 eV, where ε is −24 + 80i across c and 23 + 83i along c.", "The remaining notes are on the crystal's structure and ground state.", "Another structure of this formula, one from Alexandria in space group I422, lies 48 meV per atom below the crystal.", "The magnetic order is undecided, since the lowest states are too close to rank with confidence. DFT often gives a metal weak moments that the real one lacks, so this one's may not be real."]}, "run_times": {"this_property": ["r²SCAN single point with independent-particle optics (6 atoms, 726 k-points, 363-point k-mesh for the optics, 104 bands, k·p interpolation between the k-points, spin-polarised): 71 s on 4 vCPUs (AMD EPYC)."]}}